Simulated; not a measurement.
{"formula": "Ti6Pd5Au", "space_group": "Immm", "property": "orbital make-up of the electronic states", "method": {"name": "r²SCAN, with Löwdin's projections of the states", "program": "our DFT code", "known_error": "In our tests on 61 crystals, our DFT code and VASP agreed within 0.05 eV on a centre and 1 point on a share nine times in ten, but another choice of orbitals often changes a share by 10 to 60% of itself, and typically moves a centre by 0.1 eV, or by 0.3 for an early metal's d and 0.7 for a metal's p."}, "notes": ["Our DFT code projects the states on free atoms' orbitals, made orthogonal by Löwdin's method, and our own script averages over energy, so counts and shares are approximate.", "A shell's centre is the mean energy of the middle 80% of its filled states, over all its element's atoms, and its marks are the means around their 10% and 90% points. Its count includes its share of the bonds, so a formally empty shell has one too.", "Energies are from the Fermi level, and states are counted down to −12 eV, or −17 for Ti 3d. A shell may have gaps between its marks, so its centre is a mean and needn't be a level. Weight in a distant band can pull a mark far out, and the centre too.", "Densities of states are of both spins, and are converged to about 5%, except beside narrow peaks and in dips. Those at the Fermi level are averaged over about 0.1 eV, so beside a steep edge they take in its tail.", "The rest of the states lies in shells that aren't named, such as most elements' outer s, or in no orbital, as between the atoms. Most metals' empty p shells aren't projected on, so their neighbours' counts and shares take in part of that weight.", "These states are calculated without spin–orbit coupling, which would split Au 5d.", "The remaining notes are on the crystal's structure and ground state.", "r²SCAN can give a metal moments that are too large, or that the real one lacks, and can choose the wrong order."], "structure": {"cell": {"a": 4, "b": 7.817, "c": 12.003}, "sites": [["Ti", "4g", 0, 0.2445, 0], ["Ti", "8l", 0, 0.2529, 0.3324], ["Pd", "2b", 0, 0.5, 0.5], ["Pd", "4i", 0, 0, 0.1675], ["Pd", "4j", 0.5, 0, 0.3331], ["Au", "2c", 0.5, 0.5, 0]], "relaxed_in": "r²SCAN", "starting_structure": "a calculated one from the Alexandria database"}, "values": {"filled_shells": {"Ti 3d": {"electrons_per_atom": 2.8, "centre_eV": -1.75, "lower_mark_eV": -4.8, "upper_mark_eV": -0.2}, "Pd 4d": {"electrons_per_atom": 9.2, "centre_eV": -3.79, "lower_mark_eV": -5.1, "upper_mark_eV": -2.3}, "Au 5d": {"electrons_per_atom": 9.5, "centre_eV": -5.61, "lower_mark_eV": -6.1, "upper_mark_eV": -3.5}}, "states_at_the_fermi_level_per_eV_per_atom": 0.78, "mean_states_per_eV_per_atom_in_ranges_from_the_fermi_level": {"−1.5 to 0 eV": 0.82, "−0.3 to 0 eV": 0.84, "0 to 0.3 eV": 0.78, "0 to 1.5 eV": 1.06}, "shares_at_the_fermi_level_percent": {"Ti 3d": 71, "Pd 4d": 15, "Au 5d": 2, "the rest": 12}, "states_at_the_fermi_level_per_eV_per_atom_of_its_element": {"Ti 3d": 1.11, "Pd 4d": 0.28, "Au 5d": 0.14}}, "ground_state": {"method": "r²SCAN", "program": "our DFT code", "energy_above_hull_meV_per_atom": 21, "magnetic_order": "antiferromagnetic"}, "notes_on_the_results": {"notes": ["Within 1.5 eV of the Fermi level the density of states, per eV and atom and averaged over about 0.1 eV, is highest (1.39) at +1.00 eV. Within 1.5 eV of the Fermi level it is lowest (0.55) at the lower end of that range."]}, "run_times": {"this_property": ["Our DFT code, r²SCAN single point with density of states (24 atoms, 135 k-points, 918-point k-mesh for the density of states, spin-polarised): 2.2 min on 16 vCPUs (AMD EPYC)."]}}